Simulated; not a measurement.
{"formula": "CeSmN2", "space_group": "R-3m", "property": "magnetic ground state among collinear orders", "method": {"name": "r²SCAN", "program": "our DFT code", "known_error": "On compounds of Ce, Yb and the actinides in our tests, it told rightly whether a magnet has a net moment or is an antiferromagnet in 29 of 41, and gave moments to 30 of 43 that have no magnetic order. Its competing phases and elements may have used any of our builds. Put on one zero, their energies agreed within 0.13 meV per atom in nine of ten, but about one magnetic run in fifty ended in another state."}, "notes": ["The moments are spins alone, and a site's is that within a sphere whose radius is about 0.4 of its atom's shortest bond.", "Sm is calculated as trivalent, with its 4f electrons held in the core, so their moment and levels are left out. Its PAW file is pslibrary's, regenerated with an added f projector that was set by agreement with VASP.", "r²SCAN leaves the 4f electron of trivalent Ce at the Fermi level, which can make an insulator a metal. A partly filled 4f shell has several states in r²SCAN, and a calculation can end in one that is up to 0.1 eV per atom above the lowest.", "r²SCAN can give a metal moments that are too large, or that the real one lacks, and can choose the wrong order.", "The moment on Ce is the spin alone, without the orbital moment, which opposes the spin and is usually larger."], "caution": "Some of these results are doubtful; see the notes after them.", "values": {"magnetic_order_without_the_4f_moments_of_Sm": "antiferromagnetic", "kind_of_order_is_decided_in_this_method": false, "net_moment_without_the_4f_moments_of_Sm_μB_per_formula_unit": 0.0, "site_moments_without_the_4f_moments_of_Sm_μB": {"Ce": [0.5, -0.5]}, "list_of_orders": [{"order": "parallel spins", "energy_meV_per_magnetic_atom": 0}, {"order": "the ground state's order (spins opposed in none of the Ce–Ce pairs at 3.58 Å and half at 6.20 Å)", "energy_meV_per_magnetic_atom": 1.0}, {"order": "spins opposed in 1/3 of the Ce–Ce pairs at 3.58 Å and 5/12 at 6.20 Å", "energy_meV_per_magnetic_atom": 7.6}, {"order": "spins opposed in 2/3 of the Ce–Ce pairs at 3.58 Å and 2/3 at 6.20 Å", "energy_meV_per_magnetic_atom": 16.3}]}, "structure": {"cell": {"a": 3.577, "c": 17.537}, "sites": [["Ce", "3a", 0, 0, 0], ["Sm", "3b", 0, 0, 0.5], ["N", "6c", 0, 0, 0.2516]], "relaxed_in": "r²SCAN", "starting_structure": "a calculated one from the Alexandria database"}, "ground_state": {"method": "r²SCAN", "program": "our DFT code", "energy_above_hull_meV_per_atom": 0}, "notes_on_the_results": {"notes": ["By their coarse meshes of k-points, the list's energies can be several meV off.", "The magnetic order is undecided, since the lowest states are too close to rank with confidence. One of them has a net moment of 0.6 μB per formula unit, and the values are for another. Spins are parallel out to 3.58 Å, and opposed in half of the Ce–Ce pairs at 6.20 Å and in half at 7.16 Å. The spins form alternating (001) layers, 5.8 Å apart.", "This is the lowest state found from 12 collinear starts. The list's distances and energies, per Ce, are from rougher runs with fewer k-points, on the structure relaxed from parallel spins. With the full k-points, and relaxed only where that promised a gain, this state lies 2.7 meV per Ce below parallel spins. Relaxing this order promised next to no gain, so its structure is the one to which the parallel start relaxed. The list leaves out further states, from +18.9 up."]}}